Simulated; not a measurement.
{"material": "amorphous Si₆₅H₃₅ at 1.802 g/cm³", "family": "covalent amorphous films", "design": {"base": "Si", "second": "H", "second_percent": 35, "third": null, "third_percent": 0, "fourth": null, "fourth_percent": 0, "packing": 84}, "nominal_atomic_percent": {"H": 35.0, "Si": 65.0}, "method": "One cell of this glass, which learned potentials quenched from the melt and DFT then relaxed. One cell's values scatter about the glass's. Springs hindered gas molecules from forming while it was hot, and where there is Si they also hinder any O from bonding to C or H. The density is an input. So fast a quench leaves far more dangling bonds than a real film has, and the composition may really crystallise or unmix. VASP then calculated the cells in r²SCAN+rVV10 at one k-point, without spin. A cell counts as relaxed if no force is over 0.15 eV/Å. A learned potential proposes how the ions follow a strain or a field, and directions in which it slides are pinned. That can leave one cell's modulus a fifth too high. The moduli are Voigt's averages, an upper bound. Neighbours are counted within 0.4 Å of the sum of their covalent radii but not across four-membered rings, and their means are over the atoms other than hydrogen. The mean bond length averages each kind of bond's median, and leaves out bonds to hydrogen. The formation energy is from the elements' crystals and molecules, whose runs had their own cutoff and k-meshes, with no correction. The electrons' responses are plain r²SCAN's. The spectrum is of independent electrons on a finer mesh, with the empty bands raised by HSE06's shift. The index is at 633 nm, from ε∞ in a finite field, with that spectrum's dispersion. A defect's absorption can pull a cell's index below √ε∞.", "check_against_measurements": {"summary": "Against measurements on deposited films, at their measured densities, this method's mean error, and its root-mean-square error in a change, were: Young's modulus 15% high and 31% (9 cases, and 4 with no value); index 31% high and 76% (10 cases, and 7 with no value); dielectric constant κ 4% low and 23% (13 cases, and 1 with no value). Over amorphous materials of all sorts, they were 1% high and 2% for 50 bond lengths, and 1% high and 13% for 53 coordination numbers. The index did no better than predicting no change. No formation energy or thermal conductivity was compared.", "properties": {"Young's modulus": {"bar": "missed, with an error in a change of 31%, against a bar of 22% and 143% for predicting no change", "least_change_taken_as_resolved": "37%"}, "dielectric constant κ": {"bar": "missed, with an error in a change of 23%, against a bar of 15% and 40% for predicting no change", "least_change_taken_as_resolved": "27%"}, "mean bond length": {"bar": "missed, with an error in a change of 2.7% among films, against a bar of 2% and 22% for predicting no change", "least_change_taken_as_resolved": "4%"}, "mean coordination number": {"bar": "missed, with an error in a change of 13% (15% among films), against a bar of 10% and 69% for predicting no change", "least_change_taken_as_resolved": "17%"}}, "failed": {"refractive index": "an error in a change of 76%, against a bar of 3.5% and 18% for predicting no change"}}, "atoms_in_the_cell": {"H": 46, "Si": 86}, "density_g_per_cm3": 1.802, "youngs_modulus_gpa": 52.787, "mean_coordination": 4.0, "mean_bond_length_angstrom": 2.35, "formation_energy_ev_per_atom": 0.191, "pressure_gpa": 0.369, "bulk_modulus_gpa": 34.842, "shear_modulus_gpa": 21.157, "hse06_gap_between_levels_at_gamma_ev": 0.295, "failures": ["It gave no response to a field. Its gap in r²SCAN is under 0.25 eV, which is too narrow for a finite field."], "structure_from_the_learned_potential": {"cubic_cell_side_angstrom": 13.139, "positions_angstrom": {"H": [[6.28, 1.313, 4.513], [6.412, 4.838, 3.217], [10.025, 7.675, 10.362], [3.599, 11.261, 0.35], [5.931, 9.741, 12.801], [6.216, 7.578, 5.13], [3.31, 9.234, 0.693], [12.048, 6.179, 6.124], [2.314, 10.266, 2.68], [3.884, 3.814, 12.628], [0.416, 11.606, 12.452], [5.185, 5.785, 9.006], [7.938, 12.869, 4.544], [8.171, 10.306, 5.231], [6.966, 11.38, 0.34], [9.034, 9.692, 0.72], [5.845, 10.952, 4.744], [1.802, 8.656, 4.407], [4.307, 4.872, 2.335], [2.524, 6.122, 5.077], [2.753, 10.31, 7.734], [12.129, 6.35, 3.893], [5.41, 5.425, 5.808], [5.511, 3.059, 6.136], [5.493, 7.721, 1.401], [5.322, 10.155, 7.166], [0.764, 5.899, 3.497], [9.591, 0.613, 0.945], [1.867, 7.16, 9.812], [10.172, 5.712, 11.384], [4.51, 10.913, 2.761], [8.212, 0.816, 2.263], [11.36, 10.332, 4.966], [8.651, 10.59, 9.288], [3.792, 8.206, 9.598], [7.381, 3.51, 5.674], [2.907, 10.97, 10.185], [8.388, 8.386, 8.986], [2.924, 5.358, 7.364], [1.216, 7.686, 6.508], [5.321, 7.293, 7.328], [12.034, 7.346, 8.011], [0.182, 10.737, 3.57], [9.248, 3.043, 1.896], [8.105, 5.999, 3.83], [10.721, 1.322, 3.056]], "Si": [[1.761, 5.127, 4.278], [7.878, 5.509, 10.8], [1.734, 0.566, 3.875], [2.968, 2.931, 9.346], [8.47, 2.631, 8.409], [3.165, 4.046, 2.814], [0.563, 10.121, 12.31], [7.623, 7.437, 12.181], [13.08, 8.769, 1.007], [11.21, 4.73, 11.831], [8.362, 6.25, 6.875], [10.984, 7.291, 3.857], [4.171, 8.2, 11.036], [2.609, 8.977, 12.544], [1.118, 12.992, 1.681], [0.874, 1.462, 11.682], [4.352, 6.075, 12.008], [2.9, 12.204, 5.289], [2.643, 1.137, 0.086], [11.811, 8.947, 5.287], [6.439, 10.969, 7.739], [9.084, 4.376, 1.234], [5.428, 0.741, 3.433], [6.215, 9.216, 11.438], [6.392, 12.693, 13.072], [6.126, 6.632, 6.275], [4.788, 11.683, 4.002], [3.89, 0.482, 6.886], [9.662, 12.552, 7.148], [4.096, 2.622, 6.028], [6.46, 2.959, 0.529], [8.008, 0.43, 5.859], [4.08, 12.44, 12.719], [8.547, 2.656, 6.047], [2.259, 5.049, 12.65], [0.978, 8.86, 5.625], [6.635, 1.414, 9.238], [9.292, 5.895, 4.715], [10.085, 1.343, 9.524], [11.421, 4.251, 8.539], [11.134, 7.491, 1.526], [4.552, 2.482, 12.428], [11.853, 0.342, 6.688], [12.055, 1.887, 8.492], [5.101, 2.903, 10.185], [6.846, 4.876, 1.795], [5.969, 6.619, 0.512], [11.594, 2.43, 3.55], [11.258, 8.512, 7.506], [9.48, 8.394, 0.126], [0.785, 3.654, 5.865], [0.603, 7.12, 10.602], [1.392, 3.652, 10.912], [6.151, 11.13, 10.04], [1.845, 3.353, 1.102], [0.053, 11.975, 7.902], [6.875, 1.006, 1.648], [12.674, 9.145, 10.529], [3.926, 12.044, 10.395], [1.748, 10.783, 6.737], [2.918, 0.626, 9.017], [9.04, 4.875, 8.775], [8.211, 3.696, 12.288], [7.299, 12.984, 10.919], [5.636, 5.14, 10.275], [10.487, 8.8, 11.223], [10.12, 2.639, 11.556], [12.632, 1.165, 0.441], [10.31, 3.807, 4.961], [6.148, 0.094, 7.31], [0.925, 10.596, 2.283], [11.321, 5.165, 0.958], [12.812, 5.036, 10.213], [8.494, 10.462, 6.689], [8.97, 8.359, 7.618], [11.95, 4.721, 6.376], [13.122, 1.558, 5.057], [10.47, 0.74, 12.897], [9.926, 10.72, 10.036], [1.211, 7.157, 12.91], [3.568, 2.063, 3.846], [11.825, 10.362, 8.763], [2.636, 3.896, 7.269], [9.634, 12.761, 11.023], [0.635, 0.528, 9.469], [12.655, 3.269, 1.616]]}}, "structure_relaxed_by_dft": {"cubic_cell_side_angstrom": 13.139, "positions_angstrom": {"H": [[6.279, 1.304, 4.528], [6.422, 4.849, 3.214], [10.077, 7.637, 10.328], [3.579, 11.35, 0.392], [5.923, 9.725, 12.842], [6.216, 7.509, 5.115], [3.356, 9.263, 0.7], [12.032, 6.194, 6.124], [2.278, 10.324, 2.794], [3.932, 3.834, 12.666], [0.461, 11.61, 12.426], [5.164, 5.715, 8.992], [7.879, 12.857, 4.543], [8.213, 10.27, 5.252], [6.91, 11.374, 0.315], [9.092, 9.671, 0.699], [5.863, 10.977, 4.726], [1.798, 8.623, 4.442], [4.333, 4.9, 2.331], [2.492, 6.156, 5.076], [2.768, 10.367, 7.739], [12.158, 6.315, 3.918], [5.345, 5.394, 5.887], [5.53, 3.036, 6.154], [5.494, 7.717, 1.384], [5.308, 10.152, 7.168], [0.777, 5.89, 3.418], [9.516, 0.645, 0.91], [1.944, 7.104, 9.844], [10.169, 5.728, 11.386], [4.49, 10.931, 2.737], [8.232, 0.795, 2.317], [11.319, 10.312, 5.014], [8.663, 10.528, 9.312], [3.815, 8.243, 9.586], [7.375, 3.544, 5.623], [2.881, 10.978, 10.226], [8.364, 8.331, 9.018], [2.925, 5.378, 7.352], [1.199, 7.699, 6.585], [5.372, 7.318, 7.362], [12.036, 7.312, 8.063], [0.043, 10.819, 3.507], [9.278, 3.039, 1.899], [8.117, 6.051, 3.818], [10.735, 1.314, 3.041]], "Si": [[1.752, 5.15, 4.265], [7.872, 5.503, 10.792], [1.752, 0.591, 3.872], [2.953, 2.925, 9.334], [8.464, 2.621, 8.391], [3.196, 4.078, 2.826], [0.588, 10.123, 12.3], [7.64, 7.427, 12.167], [13.1, 8.769, 1.002], [11.218, 4.741, 11.81], [8.365, 6.233, 6.863], [11.019, 7.271, 3.878], [4.184, 8.207, 11.026], [2.644, 8.984, 12.559], [1.1, 13.012, 1.695], [0.823, 1.468, 11.647], [4.342, 6.07, 11.996], [2.899, 12.211, 5.276], [2.579, 1.219, 0.066], [11.804, 8.935, 5.324], [6.424, 10.955, 7.757], [9.107, 4.375, 1.234], [5.435, 0.747, 3.429], [6.221, 9.212, 11.473], [6.396, 12.721, 13.07], [6.117, 6.598, 6.294], [4.787, 11.69, 3.986], [3.872, 0.483, 6.882], [9.645, 12.547, 7.157], [4.105, 2.624, 6.03], [6.517, 2.951, 0.542], [7.99, 0.418, 5.855], [4.069, 12.501, 12.721], [8.512, 2.653, 6.021], [2.257, 5.048, 12.611], [0.972, 8.851, 5.661], [6.637, 1.392, 9.234], [9.302, 5.894, 4.7], [10.081, 1.324, 9.501], [11.399, 4.249, 8.531], [11.155, 7.484, 1.547], [4.597, 2.5, 12.45], [11.825, 0.313, 6.642], [12.03, 1.883, 8.438], [5.091, 2.865, 10.185], [6.88, 4.89, 1.797], [5.97, 6.613, 0.496], [11.599, 2.428, 3.549], [11.242, 8.463, 7.54], [9.515, 8.358, 0.114], [0.782, 3.67, 5.851], [0.642, 7.125, 10.578], [1.37, 3.655, 10.887], [6.152, 11.12, 10.067], [1.86, 3.412, 1.121], [0.023, 11.975, 7.884], [6.91, 0.996, 1.668], [12.717, 9.143, 10.5], [3.901, 12.064, 10.4], [1.742, 10.795, 6.736], [2.886, 0.617, 9.006], [9.03, 4.868, 8.767], [8.246, 3.688, 12.275], [7.305, 12.984, 10.919], [5.63, 5.109, 10.278], [10.537, 8.75, 11.215], [10.147, 2.649, 11.503], [12.594, 1.185, 0.413], [10.302, 3.795, 4.962], [6.13, 0.079, 7.307], [0.907, 10.612, 2.299], [11.341, 5.172, 0.937], [12.815, 5.055, 10.181], [8.486, 10.439, 6.718], [8.953, 8.335, 7.646], [11.936, 4.731, 6.373], [13.129, 1.562, 5.062], [10.428, 0.762, 12.887], [9.933, 10.68, 10.073], [1.225, 7.161, 12.894], [3.589, 2.082, 3.837], [11.813, 10.347, 8.755], [2.639, 3.915, 7.26], [9.64, 12.751, 11.006], [0.587, 0.54, 9.444], [12.67, 3.277, 1.622]]}}, "run_times": ["melt and quenches on learned NEPs in LAMMPS, and an anneal on PET-MAD-S 1.6, 6 runs (131 to 132 atoms): 7,900 to 14,674 s each on 4 vCPUs (AMD EPYC).", "r²SCAN+rVV10 relaxation in VASP, 5 runs (131 to 132 atoms): 309 to 1,299 s each on 16 vCPUs (AMD EPYC).", "r²SCAN response to a field in VASP, with no result, 2 runs: 56 to 84 s each on 16 vCPUs (AMD EPYC).", "r²SCAN+rVV10 elastic constants in VASP, 5 runs (131 to 132 atoms): 630 to 1,256 s each on 16 vCPUs (AMD EPYC, Intel Xeon).", "HSE06 levels in VASP, 4 runs (131 to 132 atoms): 69 to 511 s each on 16 vCPUs (AMD EPYC).", "r²SCAN optical spectrum in VASP, 4 runs (131 to 132 atoms): 286 to 590 s each on 16 vCPUs (AMD EPYC).", "r²SCAN response to a field in VASP, 2 runs (131 to 132 atoms): 1,019 to 1,522 s each on 16 vCPUs (AMD EPYC).", "r²SCAN+rVV10 force constants in VASP, 2 runs (131 to 132 atoms): 576 to 624 s each on 16 vCPUs (AMD EPYC).", "r²SCAN response to a field in VASP (again, by damped steps, as the Born charges had missed their sum rule) (132 atoms): 4,762 s on 16 vCPUs (AMD EPYC)."]}